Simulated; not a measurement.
{"formula": "SrB4O7", "space_group": "Pmn2_1", "property": "relaxed structure and ground state", "method": {"name": "vdW-DF3-opt2", "program": "VASP 6.6.1", "in_general": "The crystal is relaxed with density functional theory in VASP, a plane-wave PAW code, using vdW-DF3-opt2, a nonlocal van der Waals functional, with spin. DFT starts from a learned potential's guess (PET-MAD or PET-OMat) where that lies near the starting structure, and from the starting structure too where the guess goes far. A few collinear magnetic orders are tried wherever a moment survives, and the relaxation keeps the starting symmetry unless such an order lowers it. All this is at 0 K, for perfectly ordered crystals, without zero-point energy, spin–orbit coupling or a Hubbard U. VASP gives the energies, forces and stresses, and our own optimiser moves the atoms and the cell, with the stress corrected for the finite cutoff."}, "structure": {"cell": {"a": 10.718, "b": 4.432, "c": 4.243}, "sites": [["Sr", "2a", 0, 0.2094, 0], ["B", "4b", 0.1215, 0.6737, 0.467], ["B", "4b", 0.2492, 0.8211, 0.9909], ["O", "2a", 0, 0.7769, 0.5731], ["O", "4b", 0.1351, 0.7239, 0.1286], ["O", "4b", 0.1399, 0.3553, 0.5401], ["O", "4b", 0.2236, 0.866, 0.6324]], "relaxed_in": "vdW-DF3-opt2", "starting_structure": "a measured one from the Crystallography Open Database", "before_relaxation": {"space_group": "Pmn2_1", "cell": {"a": 10.724, "b": 4.447, "c": 4.239}, "sites": [["Sr", "2a", 0, 0.212, 0], ["B", "4b", 0.122, 0.674, 0.469], ["B", "4b", 0.249, 0.821, 0.995], ["O", "2a", 0, 0.774, 0.576], ["O", "4b", 0.135, 0.726, 0.132], ["O", "4b", 0.141, 0.357, 0.541], ["O", "4b", 0.223, 0.868, 0.636]]}}, "values": {"volume_Å3_per_atom": 8.4, "density_g_per_cm3": 4.0, "formation_energy_eV_per_atom": -2.805, "band_gap_eV": 7.27, "least_direct_gap_eV": 7.62, "magnetic_order": "none"}, "measured": ["Measured at an unlisted temperature: a = 10.724 Å, b = 4.447 Å and c = 4.239 Å (Gaodeng Xuexiao Huaxue Xuebao 22, 154, 2001; COD 1532016). The relaxed volume is 0.3% smaller. In the measured cell, the relaxed fractional coordinates put every atom within 0.02 Å of its measured place."], "notes_on_the_results": {"notes": ["Relaxed SrB₄O₇: space group Pmn2_1, 24 atoms in the primitive cell, 8.40 Å³ per atom, 4.00 g/cm³", "Neighbours: Sr has 13 O at 2.54 to 3.10 Å [2 more O at 3.24 Å]. B1 and B2 have 4 O at 1.42 to 1.56 Å. O1 has 2 B at 1.45 Å (128° apart) and 3 Sr (1 at 2.64 and 2 at 3.10 Å). O2 and O3 have 2 B at 1.42 to 1.46 Å (122 to 127° apart) and 2 Sr at 2.54 to 2.81 Å. O4 has 3 B (1 at 1.54, 1 at 1.55 and 1 at 1.56 Å) and 1 Sr at 3.03 Å. The shortest Sr–B distance is 3.14 Å.", "Formation energy: −2.805 eV per atom, from fcc Sr (space group Fm-3m), α-rhombohedral B (space group R-3m) and O₂ molecules.", "Magnetism: no moments survive from a start with parallel spins.", "Band gap (vdW-DF3-opt2): 7.27 eV, indirect, from the zone-boundary point k = (0.5, 0.5, 0.5) to Γ. The least direct gap is 7.62 eV, at Γ. Here k is in the reciprocal axes of the conventional cell."]}, "run_times": {"this_calculation": ["VASP, vdW-DF3-opt2 single point, 2 runs (24 atoms): 68 s (24 k-points, spin-polarised, light settings) and 81 s (100 k-points) on 32 vCPUs (AMD EPYC).", "The learned potential PET-OMat, finite-difference Hessian to precondition DFT's relaxation (24 atoms): 12 s on 4 vCPUs (AMD EPYC).", "VASP, vdW-DF3-opt2 relaxation (24 atoms, 24 k-points, 4 steps): 2.4 min on 32 vCPUs (AMD EPYC).", "VASP, vdW-DF3-opt2 single point with band energies (24 atoms, 60 k-points, bands at 116 k-points): 2.4 min on 32 vCPUs (AMD EPYC).", "Together these used 3.9 vCPU-hours."]}}